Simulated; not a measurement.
{"formula": "CoF2·2H2O", "space_group": "P-1", "property": "effective masses", "method": {"name": "r²SCAN+U+rVV10 without spin–orbit coupling or phonons, as the bare bands' conductivity masses, averaged over each edge's carriers at 300 K", "program": "The DFT code and BoltzTraP2 26.3.1"}, "notes": ["A carrier's mass is the harmonic mean over directions.", "The distance to the next band is the least at one k-point, among the states within 0.1 eV of the edge.", "The moments are held in their order, which a real crystal may have lost at 300 K. Another order, even of nearly the same energy, can halve or double a heavy mass.", "Values are capped at 50 mₑ. A heavier mass is only rough, and the interpolation's noise can make it far too light.", "These masses can depend strongly on the U, and with the same U two codes differed by a quarter in one of our tests. Real carriers in such a crystal may hop as small polarons, which are left out.", "The remaining notes are on the crystal's structure and ground state.", "In our tests on oxides, the gap in r²SCAN with a U missed measured ones by 0.5 eV on average, and was about as often too wide as too narrow.", "r²SCAN+U+rVV10 can choose the wrong magnetic order, or give one to a crystal that really has none.", "With a U, an order of the d orbitals can distort a crystal far more than it really does."], "caution": "Some of these results are doubtful; see the notes after them.", "structure": {"cell": {"a": 3.112, "b": 4.903, "c": 4.961, "alpha": 101.7, "beta": 96.34, "gamma": 96.57}, "sites": [["Co", "1a", 0, 0, 0], ["O", "2i", 0.0171, 0.7304, 0.2608], ["H", "2i", 0.1909, 0.4399, 0.76], ["H", "2i", 0.1929, 0.7653, 0.4438], ["F", "2i", 0.4219, 0.7818, 0.7711]], "relaxed_in": "r²SCAN+U+rVV10 (U = 2.3 eV on Co)", "starting_structure": "a calculated one, made by putting other elements into a structure from the Materials Project or the Crystallography Open Database and relaxing it with the learned potential PET-OMat"}, "values": {"electron_mass_mₑ": "over 50", "electron_masses_by_direction_mₑ": {"at 3° from [1−11]": "over 50", "at 20° from a": "over 50", "at 13° from [011]": "over 50"}, "electron_density_of_states_mass_mₑ": 47, "effective_density_of_conduction_states_at_300_K_per_cm3": 8.1e+21, "distance_to_the_next_conduction_band_of_its_spin_eV": 0.61, "hole_mass_mₑ": "over 50", "hole_masses_by_direction_mₑ": {"at 2° from a": 36, "at 18° from the normal to the ab plane": "over 50", "at 19° from b": "over 50"}, "hole_density_of_states_mass_mₑ": 31, "effective_density_of_valence_states_at_300_K_per_cm3": 4.4e+21, "distance_to_the_next_valence_band_of_its_spin_eV": 0.11}, "ground_state": {"method": "r²SCAN+U+rVV10", "program": "dft", "energy_above_hull_meV_per_atom": 8, "magnetic_order": "antiferromagnetic"}, "notes_on_the_results": {"notes": ["Electrons: 560 mₑ at 3° from [1−11], 600 at 20° from a and 7700 at 13° from [011], with a harmonic mean of 840. Their density-of-states mass, with all bands and valleys, is 47.2 mₑ. At the edge's own wavevector, the next band of its spin lies 1.01 eV higher. Among the states within 0.1 eV of the edge, that vertical distance falls to about 0.61 eV.", "Holes: 35.9 mₑ at 2° from a, 220 at 18° from the normal to the ab plane and 530 at 19° from b, with a harmonic mean of 88. Their density-of-states mass, with all bands and valleys, is 31.2 mₑ. At the edge's own wavevector, the next band of its spin lies 0.15 eV lower. Among the states within 0.1 eV of the edge, that vertical distance falls to about 0.11 eV.", "The magnetic cell is twice as large as the crystal's primitive cell. That folds the bands, so the next band can be the same one, brought from another wavevector.", "The remaining notes are on the crystal's structure and ground state.", "The crystal's relaxation began in space group C2/m with 9 atoms in the primitive cell, and didn't keep that symmetry."], "on_the_method": {"known_error": "We have no test on magnets or on bands as narrow as its electrons' and holes', whose masses depend strongly on the functional and the U, and whose real carriers often hop as small polarons."}}, "run_times": {"this_property": ["r²SCAN+U+rVV10 single point with band energies, 4 runs (18 atoms, 288 k-points, spin-polarised): from 28 s (bands at 40 k-points) to 35 s (bands at 196 k-points) on 16 vCPUs (Intel Xeon), summing to 2.1 min.", "BoltzTraP2, band interpolation and Boltzmann transport (18 atoms, 6 bands, 196 irreducible k-points): 5 s on 4 vCPUs (Intel Xeon).", "Together these used 34 vCPU-minutes."]}}